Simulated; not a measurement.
{"formula": "HfTaNb2", "space_group": "Fm-3m", "property": "orbital make-up of the electronic states", "method": {"name": "r²SCAN, with Löwdin's projections of the states", "program": "our DFT code", "known_error": "In our tests on 61 crystals, our DFT code and VASP agreed within 0.05 eV on a centre and 1 point on a share nine times in ten, but another choice of orbitals often changes a share by 10 to 60% of itself, and typically moves a centre by 0.1 eV, or by 0.3 for an early metal's d and 0.7 for a metal's p."}, "notes": ["Our DFT code projects the states on free atoms' orbitals, made orthogonal by Löwdin's method, and our own script averages over energy, so counts and shares are approximate.", "A shell's centre is the mean energy of the middle 80% of its filled states, over all its element's atoms, and its marks are the means around their 10% and 90% points. Its count includes its share of the bonds, so a formally empty shell has one too.", "Energies are from the Fermi level, and states are counted down to −17 eV. A shell may have gaps between its marks, so its centre is a mean and needn't be a level. Weight in a distant band can pull a mark far out, and the centre too.", "Densities of states are of both spins, and are converged to about 5%, except beside narrow peaks and in dips. Those at the Fermi level are averaged over about 0.1 eV, so beside a steep edge they take in its tail.", "The rest of the states lies in shells that aren't named, such as most elements' outer s, or in no orbital, as between the atoms. Most metals' empty p shells aren't projected on, so their neighbours' counts and shares take in part of that weight.", "These states are calculated without spin–orbit coupling, which would split Hf 5d and Ta 5d."], "structure": {"cell": {"a": 6.709}, "sites": [["Hf", "4a", 0, 0, 0], ["Ta", "4b", 0.5, 0.5, 0.5], ["Nb", "8c", 0.25, 0.25, 0.25]], "relaxed_in": "r²SCAN", "starting_structure": "a calculated one from the Alexandria database"}, "values": {"filled_shells": {"Hf 5d": {"electrons_per_atom": 3.0, "centre_eV": -1.63, "lower_mark_eV": -3.5, "upper_mark_eV": -0.2}, "Ta 5d": {"electrons_per_atom": 3.9, "centre_eV": -1.54, "lower_mark_eV": -3.2, "upper_mark_eV": -0.3}, "Nb 4d": {"electrons_per_atom": 4.3, "centre_eV": -1.59, "lower_mark_eV": -3.4, "upper_mark_eV": -0.3}}, "states_at_the_fermi_level_per_eV_per_atom": 1.67, "mean_states_per_eV_per_atom_in_ranges_from_the_fermi_level": {"−1.5 to 0 eV": 1.6, "−0.3 to 0 eV": 1.63, "0 to 0.3 eV": 1.49, "0 to 1.5 eV": 0.77}, "shares_at_the_fermi_level_percent": {"Nb 4d": 47, "Hf 5d": 21, "Ta 5d": 17, "the rest": 15}, "states_at_the_fermi_level_per_eV_per_atom_of_its_element": {"Hf 5d": 1.43, "Ta 5d": 1.13, "Nb 4d": 1.57}}, "ground_state": {"method": "r²SCAN", "program": "our DFT code", "energy_above_hull_meV_per_atom": 87, "magnetic_order": "none"}, "notes_on_the_results": {"notes": ["Within 1.5 eV of the Fermi level the density of states, per eV and atom and averaged over about 0.1 eV, is highest (2.12) at −1.25 eV. It stays above half of that from −1.53 to +0.38 eV, which reaches beyond those 1.5 eV. Within 1.5 eV of the Fermi level it is lowest (0.28) at +1.25 eV."]}, "run_times": {"this_property": ["Our DFT code, r²SCAN single point with density of states (4 atoms, 9×9×9 k-mesh, 17×17×17 k-mesh for the density of states): 26 s on 4 vCPUs (Intel Xeon)."]}}